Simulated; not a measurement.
{"formula": "La5YIn4", "space_group": "P4/mmm", "property": "magnetic moments under pressure", "method": {"name": "r²SCAN, from cells of slightly less and more volume with the shape and atoms relaxed, at 0 K", "program": "dft", "known_error": "In our tests of r²SCAN on three strongly magnetic metals, the net moment's fall with pressure was within 12% of the measured one in two of them, but three times too small in YFe₂, and in 29 crystals whose d ln m/d ln V was 1 or more, another meta-GGA found no magnetic order in half, and typically differed by a factor of two in the rest."}, "caution": "The crystal's structure or ground state is in some doubt; see the notes after the results.", "values": {"log_moment_slope_with_log_volume": 0.12, "hydrostatic_bulk_modulus_GPa": 45.7}, "structure": {"cell": {"a": 3.964, "c": 20.576}, "sites": [["La", "1a", 0, 0, 0], ["La", "2g", 0, 0, 0.1929], ["La", "2g", 0, 0, 0.3828], ["Y", "1d", 0.5, 0.5, 0.5], ["In", "2h", 0.5, 0.5, 0.096], ["In", "2h", 0.5, 0.5, 0.2902]], "relaxed_in": "r²SCAN", "starting_structure": "a calculated one from the Alexandria database"}, "ground_state": {"method": "r²SCAN", "program": "dft", "energy_above_hull_meV_per_atom": 81, "magnetic_order": "antiferromagnetic"}, "notes_on_the_results": {"notes": ["With 2% less and more volume (steps of 0.02 in ln V), and the shape and atoms relaxed, in the same magnetic order, the pressure changes by +0.95 and −0.88 GPa, which is a bulk modulus of 45.7 GPa. Each 1% of volume changes a by 0.32% and c by 0.35%.", "The integral of the spin density's size, which is 0.27 μB per atom, changes by −0.30% when squeezed and by +0.18% when stretched, so d ln m/d ln V is 0.12.", "The remaining notes are on the crystal's structure and ground state.", "DFT often gives a metal weak moments that the real one lacks, so this one's may not be real."]}, "run_times": {"this_property": ["r²SCAN relaxation in a fixed cell, 7 runs (10 atoms, 324 k-points, spin-polarised): from 57 s (1 step) to 2.9 min (3 steps) on 16 vCPUs (Intel Xeon), summing to 12 min."]}}